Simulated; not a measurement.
{"formula": "MgCdO2", "space_group": "Cm", "property": "point defect", "of": {"defect": "In on Cd's site", "site": ["Cd", "2a", 0.5074, 0, 0.5137]}, "method": {"name": "DD-RSH-CAM supercell at one k-point, with the atoms held where r²SCAN left them after a search in PBEsol, and corrected for its size", "program": "VASP 6.6.1, with our DFT code for the band gap and the permittivities, and pydefect 0.10.1 for the correction", "known_error": "Seventeen donors' levels were 0.19 eV from measured ones on average, but the six deeper than 0.1 eV were 0.4 off and the worst 1.7."}, "notes": ["Charges from +1 to −1 were calculated, in a supercell of 72 atoms whose images lie 10.1 Å apart. There, at one mean-value k-point, away from Γ, VASP relaxed eleven defect structures with PBEsol, and then, with r²SCAN, the best at each charge that the defect held. A relaxation stops, often at its first step in the second functional, once it is predicted to gain under 4 meV more in the first or 8 meV in the second, and that gain is counted. One that runs out of steps may have up to 50 meV left. The size correction (after Kumagai and Oba) uses a static permittivity of 7.3 to 8.1 by axis. Of two sites it is on the one that is lowest at a charge of +1, by 0.02 eV in PBEsol. Its other charges were started only there, and on another site its levels may differ.", "Only the nearest neighbours are listed, so longer bonds may be left out.", "The remaining notes are on the crystal's structure and ground state.", "The gap of an oxide of Zn, Cd, In or tetravalent Sn in r²SCAN is often half the real one."], "caution": "Some of these results are doubtful; see the notes after them.", "structure": {"cell": {"a": 11.229, "b": 3.363, "c": 5.952, "beta": 99.67}, "sites": [["Mg", "2a", 0, 0, 0], ["Mg", "2a", 0.2581, 0, 0.7583], ["Cd", "2a", 0.5074, 0, 0.5137], ["Cd", "2a", 0.7488, 0, 0.2342], ["O", "2a", 0.0811, 0, 0.7308], ["O", "2a", 0.3088, 0, 0.4593], ["O", "2a", 0.549, 0, 0.1668], ["O", "2a", 0.8222, 0, 0.9148]], "relaxed_in": "r²SCAN", "starting_structure": "a calculated one from the Alexandria database"}, "values": {"host_band_gap_eV": 3.74, "stable_charges": [1, 0], "transition_levels": [{"charges": "+1/0", "above_valence_band_eV": 3.68, "below_conduction_band_eV": 0.06, "kind": "shallow donor"}]}, "ground_state": {"method": "r²SCAN", "program": "our DFT code", "energy_above_hull_meV_per_atom": 121, "magnetic_order": "none"}, "notes_on_the_results": {"notes": ["VASP then ran DD-RSH-CAM on two of the defect's structures and on the perfect cell, with the atoms held. Those are the states that were stable in r²SCAN or might become so, and the hybrid hasn't tested any other charge. The valence-band top is the perfect cell's highest level, moved by r²SCAN's step from its k-point to the true top, and the gap of 3.7 eV is DD-RSH-CAM's by our DFT code. DD-RSH-CAM's share of exact exchange falls from 100% at short range to 26% at long range, which is the inverse of the crystal's electronic permittivity, and is half way between at 0.4 Å.", "As the Fermi level rises through the gap, the defect's charge goes from +1 to 0. (+1/0) is shallow: no deeper state of its electron was found, and a hydrogen-like model with a calculated band mass of 0.27 free-electron masses binds it by roughly 0.062 eV. No negative state was found to be stable in the gap.", "Counting from the valence-band top, the study from r²SCAN's energies, in HSE06's gap of 2.4 eV, has (+1/0) shallow, about 0.062 eV from the conduction-band bottom by a hydrogen-like model.", "At a charge of +1, it has 4 O at 2.08 Å, where Cd had 4 O at 2.20 Å.", "At a charge of −1 the extra electrons spread widely from each of the search's usual starting structures that settled in PBEsol, whose conduction band lies too low. So four distorted starting structures were relaxed again at a k-point where that band lies 0.63 eV higher. None gave a settled structure with those electrons localised in the gap. A DX centre isn't ruled out.", "A shallow level's depth isn't the hybrid's own, since the model takes its mass and permittivity from the study in r²SCAN. In our tests on nine oxides of Zn, Cd or main-group metals, DD-RSH-CAM's gap was always wider than the measured one, by 0.7 eV on average. So this gap may be too wide, and levels may lie nearer one edge or both than is given.", "The remaining notes are on the crystal's structure and ground state.", "Another structure of this formula, one from OQMD in space group R-3m, lies 62 meV per atom below the crystal."]}, "run_times": {"this_property": ["Our DFT code, r²SCAN DFPT permittivity and Born charges with their ground state (8 atoms, 216 k-points, further k-points of its own for the field's response): 75 s on 16 vCPUs (AMD EPYC).", "Our DFT code, RPA@r²SCAN dielectric matrix at one q-point with its ground state (8 atoms, 6 k-points, 995 empty bands, 150 eV screening cutoff): 15 s on 16 vCPUs (AMD EPYC).", "Our DFT code, DD-RSH-CAM single point (8 atoms, 128 k-points): 70 s on 16 vCPUs (Intel Xeon).", "Our DFT code, r²SCAN single point (8 atoms, 80 k-points): 5 s on 4 vCPUs (AMD EPYC).", "Our DFT code, HSE06 single point (8 atoms, 128 k-points): 41 s on 16 vCPUs (AMD EPYC).", "Our DFT code, r²SCAN single point with band energies (8 atoms, 225 k-points, bands at 4 k-points): 7 s on 4 vCPUs (AMD EPYC).", "Our DFT code, r²SCAN DFPT Γ-point phonons, permittivity and Born charges with their ground state (8 atoms, 216 k-points, further k-points of its own for the field's response): 83 s on 16 vCPUs (AMD EPYC).", "pydefect, finite-size charge corrections, 11 runs: 2 to 3 s each on 4 vCPUs (AMD EPYC), summing to 29 s.", "Its runs, timed or not, include those on the perfect crystal, and the semilocal search for the defect's structures."]}}